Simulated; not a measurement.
{"formula": "Ba2CaTe3", "space_group": "P-3m1", "property": "band gap", "method": {"name": "HSE06, without phonons or spin–orbit coupling, but for the values that name the coupling", "program": "dft", "known_error": "In our tests on 150 semiconductors to which it gave 1 to 4 eV, HSE06 missed the measured gap by 0.3 eV on average, and was up to about 1 eV too narrow in ionic ones."}, "notes": ["The change that spin–orbit coupling makes to the gap is from HSE06 made self-consistent with it.", "In our tests on 16 gaps under 4 eV, HSE06 with the coupling was 0.2 eV narrower than measured on average, and it can be 1 eV narrower in an ionic crystal."], "structure": {"cell": {"a": 4.797, "c": 11.804}, "sites": [["Ba", "2d", "1/3", "2/3", 0.3227], ["Ca", "1a", 0, 0, 0], ["Te", "1b", 0, 0, 0.5], ["Te", "2d", "1/3", "2/3", 0.8551]], "relaxed_in": "r²SCAN+rVV10", "starting_structure": "a calculated one from the Open Quantum Materials Database"}, "values": {"band_gap_eV": 2.18, "gap_type": "indirect", "valence_top_at": "Γ", "conduction_bottom_at": "M", "least_direct_gap_eV": 2.83, "least_direct_gap_at": "M", "band_gap_with_spin_orbit_eV": 1.9, "least_direct_gap_with_spin_orbit_eV": 2.58}, "ground_state": {"method": "r²SCAN+rVV10", "program": "dft", "energy_above_hull_meV_per_atom": 24, "band_gap_eV": 1.79, "band_gap_with_spin_orbit_eV": 1.55, "magnetic_order": "none"}, "run_times": {"this_property": ["HSE06 single point with band energies (6 atoms, 50 k-points, bands at 1 k-point): 18 s on 16 vCPUs (AMD EPYC).", "HSE06 single point (6 atoms, 36 k-points): 7 s on 16 vCPUs (AMD EPYC).", "HSE06+SOC single point (6 atoms, 36 k-points): 54 s on 16 vCPUs (AMD EPYC).", "Together these used 21 vCPU-minutes."]}}